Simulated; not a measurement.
{"formula": "SrCrAmNbO6", "space_group": "F-43m", "property": "relaxed structure and formation energy", "method": {"name": "r²SCAN+U (U = 1 eV on Cr)", "program": "dft", "known_error": "On oxides and halides with a U in our tests, it missed measured formation enthalpies by 0.03 eV per atom and volumes by 1% on average."}, "notes": ["DFT took every step of the relaxation. No distortion of lower symmetry was looked for, except any that an order of spins or orbitals brings, so the crystal may be unstable against one.", "The values with spin–orbit coupling rest on a further run, with no atom moved and the spins started along c. All the others leave it out. With Pa to Cm we haven't tested the coupling's effect on the formation energy against measurement, and it can differ much between functionals and between programs.", "The hull is built from a list of measured and predicted phases of these elements, in the same method. Most of those were relaxed by a learned potential and then loosely by DFT, which in a few left the potential's cell as it was.", "The energies of the metals with a U, and of O₂, F₂ and Cl₂, each have a shift that is fitted to measured formation enthalpies.", "The density takes Am's mass number as 243.", "Our list of phases has no other structure of this formula, so none was compared.", "Nearly all the compounds of Am from which the hull is built are copies of like elements' compounds, so a missing competing phase is likelier than usual.", "A partly filled 5f shell has several states in r²SCAN, and a calculation can end in one that is up to 0.1 eV per atom above the lowest, with another gap and another ranking of the magnetic orders. In our tests against measurement, r²SCAN bound trivalent americium too weakly, by about 0.8 eV for each Am atom, and tetravalent by 0.4. So it can make americium divalent where it really isn't.", "The moments on americium are the spins alone, without the orbital moment. In trivalent americium, the usual kind, the orbital moment cancels the spin, so americium may really have no moment.", "Americium has no stable isotope, so this crystal is radioactive.", "r²SCAN+U can choose the wrong magnetic order, or give one to a crystal that really has none."], "caution": "Some of these results are doubtful; see the notes after them.", "values": {"formation_energy_eV_per_atom": -3.053, "energy_above_hull_meV_per_atom": 21, "band_gap_eV": 0.0, "states_at_fermi_level_per_eV_per_atom": null, "unenhanced_sommerfeld_coefficient_mJ_per_K2_per_mol_of_atoms": null, "density_g_per_cm3": 7.71, "volume_Å3_per_atom": 12.31, "magnetic_order": "ferrimagnetic", "kind_of_order_is_decided_in_this_method": true, "net_moment_μB_per_formula_unit": 4.0, "formation_energy_with_spin_orbit_eV_per_atom": -3.039, "band_gap_with_spin_orbit_eV": 0.0, "states_at_fermi_level_with_spin_orbit_per_eV_per_atom": null, "dimensions_of_bonding": 3, "is_polar": false, "nearest_neighbours_Å": {"Cr–O": 1.97, "Nb–O": 1.98, "Am–O": 2.79, "Sr–O": 2.79}, "neighbours": {"Sr": "12 O at 2.79 Å [SrO₁₂ cuboctahedron]", "Cr": "6 O at 1.97 Å [CrO₆ octahedron]", "Am": "12 O at 2.79 Å [AmO₁₂ cuboctahedron]", "Nb": "6 O at 1.98 Å [NbO₆ octahedron]", "O": "1 Cr at 1.97 Å, 1 Nb at 1.98 Å (Cr–O–Nb 180°), 2 Sr at 2.79 Å and 2 Am at 2.79 Å"}, "shortest_distances_of_other_pairs_Å": {"Sr–Cr": 3.42, "Sr–Nb": 3.42, "Cr–Am": 3.42, "Am–Nb": 3.42, "Sr–Am": 3.95, "Cr–Nb": 3.95}, "lowest_mixture_of_other_formulas": [{"formula": "Sr2CrNbO6", "space_group": "Fm-3m", "share_of_atoms": 0.5, "formation_energy_eV_per_atom": -3.135, "structure_is_from": "the Materials Project"}, {"formula": "AmNbO4", "space_group": "C2/c", "share_of_atoms": 0.2, "formation_energy_eV_per_atom": -3.281, "structure_is_by_analogy": true}, {"formula": "Am3NbO7", "space_group": "Cmcm", "share_of_atoms": 0.183, "formation_energy_eV_per_atom": -3.32, "structure_is_by_analogy": true}, {"formula": "CrAmO3", "space_group": "Pnma", "share_of_atoms": 0.083, "formation_energy_eV_per_atom": -2.897, "structure_is_by_analogy": true}, {"formula": "Cr", "share_of_atoms": 0.033}], "energy_above_that_mixture_meV_per_atom": 21}, "structure": {"cell": {"a": 7.897}, "sites": [["Sr", "4a", 0, 0, 0], ["Cr", "4c", 0.25, 0.25, 0.25], ["Am", "4b", 0.5, 0.5, 0.5], ["Nb", "4d", 0.75, 0.75, 0.75], ["O", "24g", 0.001, 0.25, 0.25]], "relaxed_in": "r²SCAN+U (U = 1 eV on Cr)", "before_relaxation": {"source": "a guess, made by putting other elements into another crystal's structure, with its cell estimated from like compounds, by learned potentials and a fit to DFT's volumes", "space_group": "F-43m", "cell": {"a": 7.942}, "sites": [["Sr", "4a", 0, 0, 0], ["Cr", "4c", 0.25, 0.25, 0.25], ["Am", "4b", 0.5, 0.5, 0.5], ["Nb", "4d", 0.75, 0.75, 0.75], ["O", "24g", 0.0025, 0.25, 0.25]]}}, "notes_on_the_results": {"notes": ["Through its 12 O, Sr shares faces with 4 Cr, 6 Am and 4 Nb, and corners with 12 Sr. Through its 6 O, Cr shares faces with 4 Sr and 4 Am, and corners with 6 Nb. Through its 12 O, Am shares faces with 6 Sr, 4 Cr and 4 Nb, and corners with 12 Am. Through its 6 O, Nb shares faces with 4 Sr and 4 Am, and corners with 6 Cr.", "The formation energy is relative to fcc Sr (ferromagnetic in r²SCAN, unlike the real metal; the moments lower that metal by about 8 meV per Sr atom), Cr's fitted energy, distorted double hcp Am (antiferromagnetic in r²SCAN, unlike the real metal), bcc Nb and O₂'s fitted energy.", "The relaxed crystal is itself among the listed phases, one built by analogy with a form of SrEuCrNbO₆.", "The lowest calculated mixture of competing phases rests on the fitted energy of Cr, with which that metal's compounds are usually off by 0.1 eV for each of its atoms, and seldom by over 0.3. Alloys and other metal-rich compounds of Cr are left out in r²SCAN+U, and one of them might lower the mixture.", "Occupations of the d shells' natural orbitals, out of 1 for each spin, with U = 1 eV on Cr: Cr, majority 0.97 × 3, 0.29 × 2 and minority 0.24 × 2, 0.12 × 3.", "The electrons with a U may settle in several states, and this is the lowest that a search found in this cell.", "It has no gap, as the valence and conduction bands overlap, by at least 0.03 eV. r²SCAN puts the filled 5f levels of americium too high and the empty ones too low, which can close a gap, and then makes its magnetic order unreliable.", "With spin–orbit coupling it has no gap, as the valence and conduction bands, of both spins together, overlap by at least 0.16 eV. Without it there is none, as they overlap by at least 0.03 eV. The two overlaps come from different k-points, so a change in them needn't all be the coupling's.", "The crystal comes out as a metal with its U, which suits insulators: a U favours moments, and an order of charges or orbitals that would open a gap can be missed.", "No value is given for the states at the Fermi level or the Sommerfeld coefficient, since the states vary too steeply with energy there for an average to describe them."]}, "run_times": {"relaxation_and_ground_state": ["r²SCAN+U single point, 19 runs (spin-polarised): from 11 s (10 atoms, 4×4×4 k-mesh, light settings) to 88 s (10 atoms, 9×9×9 k-mesh) on 4 vCPUs (Intel Xeon), summing to 11 min.", "r²SCAN+U single point, 2 runs (spin-polarised, light settings): 31 s (20 atoms, 108 k-points) and 1.9 min (40 atoms, 54 k-points) on 16 vCPUs (Intel Xeon).", "r²SCAN+U search for the lowest filling of the orbitals, 2 runs (10 atoms, 3×3×3 k-mesh, spin-polarised, light settings): 13 to 20 s each on 4 vCPUs (Intel Xeon).", "r²SCAN+U relaxation (10 atoms, 7×7×7 k-mesh, spin-polarised, 5 steps): 19 s on 16 vCPUs (AMD EPYC).", "r²SCAN+U single point with band energies, 2 runs (10 atoms, 9×9×9 k-mesh, spin-polarised): 13 s (bands at 74 k-points) and 52 s (bands at 202 k-points) on 16 vCPUs.", "r²SCAN+U single point with band energies, 2 runs (10 atoms, 9×9×9 k-mesh, spin-polarised): 78 s (bands at 5 k-points) and 1.9 min (bands at 18 k-points) on 4 vCPUs (Intel Xeon).", "r²SCAN+U single point with density of states (10 atoms, 6×6×6 k-mesh, 12×12×12 k-mesh for the density of states, spin-polarised): 63 s on 4 vCPUs (Intel Xeon).", "r²SCAN+U+SOC single point with density of states (10 atoms, 6×6×6 k-mesh, 12×12×12 k-mesh for the density of states): 4.3 min on 16 vCPUs (Intel Xeon).", "r²SCAN+U+SOC single point with band energies (10 atoms, 6×6×6 k-mesh, bands at 16 k-points): 67 s on 16 vCPUs (Intel Xeon).", "Together these used 3.5 vCPU-hours."]}}